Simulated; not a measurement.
{"material": "Al₀.₈₇₅Ga₀.₁₂₅As/Ge₀.₈₇₅Sn₀.₁₂₅ on Ge(110)", "family": "junctions between semiconductors of different families", "design": {"substrate": "Ge", "face": "110", "first": "Al0.875Ga0.125As", "second": "Ge0.875Sn0.125"}, "junction": "Al₀.₈₇₅Ga₀.₁₂₅As/Ge₀.₈₇₅Sn₀.₁₂₅ on Ge(110)", "substrate": "Ge", "face": "110", "method": "VASP. Each layer is strained to the substrate's lattice and relaxed in r²SCAN+rVV10. Its band edges are HSE06's, plus the shift that spin–orbit coupling gives the valence edge in r²SCAN. A superlattice of the two, relaxed in r²SCAN, lines them up. An alloy's conduction edge is the centre of its lowest unfolded valley. Its valence edge comes from the centre of its cell's three top levels, split again by the standard three-band formula, with its parents' calculated splitting under this strain and the cell's own strength of spin–orbit coupling.", "check_against_measurements": {"summary": "Against 14 measured junctions between families, the barrier for holes missed by 0.38 eV on average and by up to 0.75. Ten have germanium or its tin alloy as one side, six of them from one laboratory, and all ten steps came out too large in size. Only two join a III–V to a II–VI, and both came out about 0.2 eV too small. The other two, with silicon and copper chloride, came out 0.6 eV too small, and silicon-rich layers were left out of these rules after that was seen. Ten were measured on (001), where the offset depends on the interface's make-up, and all were calculated on (110). Barriers for electrons missed by 0.34 on average, their changes were no better than predicting none, and the gaps weren't scored.", "properties": {"barrier for holes": {"bar": "missed, with values 0.38 eV off on average against a bar of 0.34, though its error in a change is 0.17 where predicting no change has 0.49", "least_change_taken_as_resolved": "0.65 eV"}}, "failed": {"barrier for electrons": "an error in a change of 0.34 eV, against a bar of 0.17 and 0.33 for predicting no change"}}, "limits": "The atoms are at rest and the interfaces abrupt. Each layer is taken as coherent and uniform, whether or not it could be grown so. This method's gaps are mostly too small, by up to about 0.3 eV in cubic III–V compounds, 0.5 in cubic II–VI ones and 0.9 in ZnO, so it can close a narrow gap that is really open. Real interfaces between families mix and dope each other, which is left out. Against the centre of the top levels in cells of 256 atoms, in r²SCAN without spin–orbit coupling, an alloy's valence edge was mostly within 0.04 eV, but up to 0.12 too low in alloys of very unlike anions, whose highest, partly localised level lay up to 0.18 above it. The small cell also mixes the valleys, so the conduction edge can lie 0.3 eV above the cell's lowest level, and is then uncertain by about 0.1.", "definition": "A barrier is the step in energy that a carrier meets in passing from the first layer into the second, as the mean of the superlattice's two interfaces. For electrons it is the second layer's conduction edge less the first's, and for holes the first layer's valence edge less the second's.", "barriers_eV": {"HSE06": {"electrons": -0.259, "holes": -1.424}, "HSE06 with spin–orbit coupling": {"electrons": -0.259, "holes": -1.434}}, "alignment_as_calculated": "of type I, with both carriers in the second layer, though its smaller barrier is near enough to zero for the method's error to change the type", "first_layer": {"material": "Al0.875Ga0.125As", "cell": "one special quasirandom structure of 32 atoms", "unstrained_a_by_Vegards_law_A": 5.664, "mean_strain_in_plane_percent": -0.25, "strain_along_growth_axis_percent": 0.17, "mean_tensile_stress_in_plane_GPa": -0.4, "mean_bond_lengths_A": {"Al–As": 2.45, "Ga–As": 2.452}, "band_gap_eV": {"HSE06": 2.052, "HSE06 with spin–orbit coupling": 1.959}, "HSE06_valleys_above_conduction_edge_eV": {"X": [0.02, 0.01, 0.0], "Δ": [0.14, 0.14, 0.12], "Γ": [0.64], "L": [0.7, 0.7, 0.66, 0.67]}, "splitting_of_top_two_valence_bands_from_its_parents_under_this_strain_eV": 0.021, "small_cells_own_highest_level_above_the_valence_edge_eV": -0.002, "structure_before_relaxing": {"cell_A": [[7.99, 0.0, 0.0], [0.0, 11.3, 0.0], [0.0, 0.0, 8.022]], "symbols": ["Al", "As", "Al", "As", "Al", "As", "Al", "As", "Al", "As", "Al", "As", "Al", "As", "Al", "As", "Al", "As", "Al", "As", "Ga", "As", "Al", "As", "Al", "As", "Al", "As", "Al", "As", "Ga", "As"], "positions_A": [[0.0, 0.0, 1.003], [0.0, 1.412, 3.008], [1.998, 2.825, 3.008], [1.998, 4.238, 1.003], [0.0, 0.0, 5.014], [0.0, 1.412, 7.019], [1.998, 2.825, 7.019], [1.998, 4.238, 5.014], [0.0, 5.65, 1.003], [0.0, 7.062, 3.008], [1.998, 8.475, 3.008], [1.998, 9.888, 1.003], [0.0, 5.65, 5.014], [0.0, 7.062, 7.019], [1.998, 8.475, 7.019], [1.998, 9.888, 5.014], [3.995, 0.0, 1.003], [3.995, 1.412, 3.008], [5.993, 2.825, 3.008], [5.993, 4.238, 1.003], [3.995, 0.0, 5.014], [3.995, 1.412, 7.019], [5.993, 2.825, 7.019], [5.993, 4.238, 5.014], [3.995, 5.65, 1.003], [3.995, 7.062, 3.008], [5.993, 8.475, 3.008], [5.993, 9.888, 1.003], [3.995, 5.65, 5.014], [3.995, 7.062, 7.019], [5.993, 8.475, 7.019], [5.993, 9.888, 5.014]]}, "structure_after_relaxing": {"cell_A": [[7.99, 0.0, 0.0], [0.0, 11.3, 0.0], [0.0, 0.0, 8.024]], "symbols": ["Al", "As", "Al", "As", "Al", "As", "Al", "As", "Al", "As", "Al", "As", "Al", "As", "Al", "As", "Al", "As", "Al", "As", "Ga", "As", "Al", "As", "Al", "As", "Al", "As", "Al", "As", "Ga", "As"], "positions_A": [[0.001, 0.001, 1.002], [-0.001, 1.41, 3.009], [1.997, 2.826, 3.011], [1.998, 4.236, 1.002], [0.001, 0.004, 5.017], [0.0, 1.412, 7.022], [1.997, 2.826, 7.019], [1.998, 4.238, 5.016], [-0.002, 5.652, 1.004], [0.0, 7.062, 3.01], [1.999, 8.477, 3.008], [1.997, 9.886, 1.003], [-0.002, 5.652, 5.014], [0.003, 7.061, 7.02], [1.999, 8.48, 7.022], [1.995, 9.885, 5.015], [3.994, -0.002, 1.001], [3.996, 1.411, 3.007], [5.993, 2.826, 3.011], [5.992, 4.235, 1.003], [3.995, -0.0, 5.016], [3.995, 1.413, 7.023], [5.993, 2.826, 7.019], [5.993, 4.236, 5.015], [3.997, 5.652, 1.004], [3.994, 7.061, 3.009], [5.991, 8.474, 3.008], [5.993, 9.887, 1.005], [3.997, 5.652, 5.014], [3.992, 7.059, 7.021], [5.991, 8.477, 7.021], [5.996, 9.886, 5.012]]}}, "second_layer": {"material": "Ge0.875Sn0.125", "cell": "one special quasirandom structure of 32 atoms", "unstrained_a_by_Vegards_law_A": 5.761, "mean_strain_in_plane_percent": -1.93, "strain_along_growth_axis_percent": 1.19, "mean_tensile_stress_in_plane_GPa": -3.3, "mean_bond_lengths_A": {"Ge–Ge": 2.443, "Ge–Sn": 2.57, "Sn–Sn": 2.685}, "band_gap_eV": {"HSE06": 0.369, "HSE06 with spin–orbit coupling": 0.266}, "HSE06_valleys_above_conduction_edge_eV": {"L": [0.38, 0.35, 0.02, 0.0], "Γ": [0.11], "Δ": [0.5, 0.49, 0.23], "X": [0.64, 0.57, 0.28]}, "splitting_of_top_two_valence_bands_from_its_parents_under_this_strain_eV": 0.128, "small_cells_own_highest_level_above_the_valence_edge_eV": 0.014, "structure_before_relaxing": {"cell_A": [[7.99, 0.0, 0.0], [0.0, 11.3, 0.0], [0.0, 0.0, 8.243]], "symbols": ["Ge", "Ge", "Ge", "Ge", "Ge", "Ge", "Ge", "Sn", "Ge", "Ge", "Ge", "Ge", "Ge", "Sn", "Ge", "Sn", "Ge", "Ge", "Ge", "Ge", "Ge", "Ge", "Ge", "Ge", "Ge", "Ge", "Ge", "Ge", "Ge", "Ge", "Sn", "Ge"], "positions_A": [[0.0, 0.0, 1.03], [0.0, 1.412, 3.091], [1.998, 2.825, 3.091], [1.998, 4.238, 1.03], [0.0, 0.0, 5.152], [0.0, 1.412, 7.213], [1.998, 2.825, 7.213], [1.998, 4.238, 5.152], [0.0, 5.65, 1.03], [0.0, 7.062, 3.091], [1.998, 8.475, 3.091], [1.998, 9.888, 1.03], [0.0, 5.65, 5.152], [0.0, 7.062, 7.213], [1.998, 8.475, 7.213], [1.998, 9.888, 5.152], [3.995, 0.0, 1.03], [3.995, 1.412, 3.091], [5.993, 2.825, 3.091], [5.993, 4.238, 1.03], [3.995, 0.0, 5.152], [3.995, 1.412, 7.213], [5.993, 2.825, 7.213], [5.993, 4.238, 5.152], [3.995, 5.65, 1.03], [3.995, 7.062, 3.091], [5.993, 8.475, 3.091], [5.993, 9.888, 1.03], [3.995, 5.65, 5.152], [3.995, 7.062, 7.213], [5.993, 8.475, 7.213], [5.993, 9.888, 5.152]]}, "structure_after_relaxing": {"cell_A": [[7.99, 0.0, 0.0], [0.0, 11.3, 0.0], [0.0, 0.0, 8.244]], "symbols": ["Ge", "Ge", "Ge", "Ge", "Ge", "Ge", "Ge", "Sn", "Ge", "Ge", "Ge", "Ge", "Ge", "Sn", "Ge", "Sn", "Ge", "Ge", "Ge", "Ge", "Ge", "Ge", "Ge", "Ge", "Ge", "Ge", "Ge", "Ge", "Ge", "Ge", "Sn", "Ge"], "positions_A": [[0.002, 0.013, 1.051], [-0.015, 1.428, 3.063], [2.012, 2.745, 3.003], [2.014, 4.179, 1.064], [-0.061, 0.112, 5.135], [-0.033, 1.401, 7.245], [1.994, 2.762, 7.307], [2.008, 4.175, 5.128], [-0.006, 5.535, 1.132], [-0.033, 7.049, 3.049], [1.997, 8.408, 3.004], [2.018, 9.892, 1.053], [-0.081, 5.642, 5.033], [0.049, 6.96, 7.238], [2.089, 8.476, 7.315], [2.011, 9.878, 5.145], [4.002, 0.032, 1.064], [4.007, 1.42, 3.063], [5.971, 2.836, 3.078], [5.975, 4.194, 1.05], [4.055, 0.133, 5.123], [4.024, 1.404, 7.245], [5.991, 2.86, 7.23], [5.967, 4.214, 5.135], [4.002, 5.615, 1.049], [4.023, 7.052, 3.063], [5.989, 8.513, 3.069], [5.985, 9.971, 1.133], [4.057, 5.72, 5.143], [3.965, 6.982, 7.25], [5.923, 8.611, 7.213], [5.98, 9.991, 5.034]]}}, "superlattice_before_relaxing": {"cell_A": [[7.99, 0.0, 0.0], [0.0, 11.3, 0.0], [0.0, 0.0, 32.536]], "symbols": ["Al", "As", "Al", "As", "Al", "As", "Al", "As", "Al", "As", "Al", "As", "Al", "As", "Al", "As", "Al", "As", "Al", "As", "Ga", "As", "Al", "As", "Al", "As", "Al", "As", "Al", "As", "Ga", "As", "Al", "As", "Al", "As", "Al", "As", "Al", "As", "Al", "As", "Al", "As", "Al", "As", "Al", "As", "Al", "As", "Al", "As", "Ga", "As", "Al", "As", "Al", "As", "Al", "As", "Al", "As", "Ga", "As", "Ge", "Ge", "Ge", "Ge", "Ge", "Ge", "Ge", "Sn", "Ge", "Ge", "Ge", "Ge", "Ge", "Sn", "Ge", "Sn", "Ge", "Ge", "Ge", "Ge", "Ge", "Ge", "Ge", "Ge", "Ge", "Ge", "Ge", "Ge", "Ge", "Ge", "Sn", "Ge", "Ge", "Ge", "Ge", "Ge", "Ge", "Ge", "Ge", "Sn", "Ge", "Ge", "Ge", "Ge", "Ge", "Sn", "Ge", "Sn", "Ge", "Ge", "Ge", "Ge", "Ge", "Ge", "Ge", "Ge", "Ge", "Ge", "Ge", "Ge", "Ge", "Ge", "Sn", "Ge"], "positions_A": [[0.001, 0.001, 1.002], [7.989, 1.41, 3.009], [1.997, 2.826, 3.011], [1.998, 4.236, 1.002], [0.001, 0.004, 5.017], [0.0, 1.412, 7.022], [1.997, 2.826, 7.019], [1.998, 4.238, 5.016], [7.989, 5.652, 1.004], [0.0, 7.062, 3.01], [1.999, 8.477, 3.008], [1.997, 9.886, 1.003], [7.989, 5.652, 5.014], [0.003, 7.061, 7.02], [1.999, 8.48, 7.022], [1.995, 9.885, 5.015], [3.994, 11.298, 1.001], [3.996, 1.411, 3.007], [5.993, 2.826, 3.011], [5.992, 4.235, 1.003], [3.995, 11.3, 5.016], [3.995, 1.413, 7.023], [5.993, 2.826, 7.019], [5.993, 4.236, 5.015], [3.997, 5.652, 1.004], [3.994, 7.061, 3.009], [5.991, 8.474, 3.008], [5.993, 9.887, 1.005], [3.997, 5.652, 5.014], [3.992, 7.059, 7.021], [5.991, 8.477, 7.021], [5.996, 9.886, 5.012], [0.001, 0.001, 9.026], [7.989, 1.41, 11.033], [1.997, 2.826, 11.035], [1.998, 4.236, 9.026], [0.001, 0.004, 13.041], [0.0, 1.412, 15.046], [1.997, 2.826, 15.043], [1.998, 4.238, 13.04], [7.989, 5.652, 9.028], [0.0, 7.062, 11.034], [1.999, 8.477, 11.032], [1.997, 9.886, 9.027], [7.989, 5.652, 13.038], [0.003, 7.061, 15.044], [1.999, 8.48, 15.046], [1.995, 9.885, 13.039], [3.994, 11.298, 9.025], [3.996, 1.411, 11.031], [5.993, 2.826, 11.035], [5.992, 4.235, 9.027], [3.995, 11.3, 13.04], [3.995, 1.413, 15.047], [5.993, 2.826, 15.043], [5.993, 4.236, 13.039], [3.997, 5.652, 9.028], [3.994, 7.061, 11.033], [5.991, 8.474, 11.032], [5.993, 9.887, 9.029], [3.997, 5.652, 13.038], [3.992, 7.059, 15.045], [5.991, 8.477, 15.045], [5.996, 9.886, 13.036], [0.002, 0.013, 17.099], [7.975, 1.428, 19.111], [2.012, 2.745, 19.051], [2.014, 4.179, 17.111], [7.929, 0.112, 21.183], [7.957, 1.401, 23.293], [1.994, 2.762, 23.355], [2.008, 4.175, 21.176], [7.984, 5.535, 17.18], [7.958, 7.049, 19.096], [1.997, 8.408, 19.052], [2.018, 9.892, 17.101], [7.91, 5.642, 21.081], [0.049, 6.96, 23.286], [2.089, 8.476, 23.363], [2.011, 9.878, 21.193], [4.002, 0.032, 17.112], [4.007, 1.42, 19.111], [5.971, 2.836, 19.126], [5.975, 4.194, 17.097], [4.055, 0.133, 21.171], [4.024, 1.404, 23.293], [5.991, 2.86, 23.278], [5.967, 4.214, 21.183], [4.002, 5.615, 17.096], [4.023, 7.052, 19.111], [5.989, 8.513, 19.117], [5.985, 9.971, 17.181], [4.057, 5.72, 21.191], [3.965, 6.982, 23.298], [5.923, 8.611, 23.261], [5.98, 9.991, 21.082], [0.002, 0.013, 25.343], [7.975, 1.428, 27.355], [2.012, 2.745, 27.295], [2.014, 4.179, 25.355], [7.929, 0.112, 29.427], [7.957, 1.401, 31.537], [1.994, 2.762, 31.599], [2.008, 4.175, 29.42], [7.984, 5.535, 25.424], [7.958, 7.049, 27.341], [1.997, 8.408, 27.296], [2.018, 9.892, 25.345], [7.91, 5.642, 29.325], [0.049, 6.96, 31.53], [2.089, 8.476, 31.607], [2.011, 9.878, 29.437], [4.002, 0.032, 25.356], [4.007, 1.42, 27.355], [5.971, 2.836, 27.37], [5.975, 4.194, 25.341], [4.055, 0.133, 29.415], [4.024, 1.404, 31.537], [5.991, 2.86, 31.522], [5.967, 4.214, 29.427], [4.002, 5.615, 25.34], [4.023, 7.052, 27.355], [5.989, 8.513, 27.361], [5.985, 9.971, 25.425], [4.057, 5.72, 29.435], [3.965, 6.982, 31.542], [5.923, 8.611, 31.505], [5.98, 9.991, 29.326]]}, "superlattice_after_relaxing": {"cell_A": [[7.99, 0.0, 0.0], [0.0, 11.3, 0.0], [0.0, 0.0, 32.536]], "symbols": ["Al", "As", "Al", "As", "Al", "As", "Al", "As", "Al", "As", "Al", "As", "Al", "As", "Al", "As", "Al", "As", "Al", "As", "Ga", "As", "Al", "As", "Al", "As", "Al", "As", "Al", "As", "Ga", "As", "Al", "As", "Al", "As", "Al", "As", "Al", "As", "Al", "As", "Al", "As", "Al", "As", "Al", "As", "Al", "As", "Al", "As", "Ga", "As", "Al", "As", "Al", "As", "Al", "As", "Al", "As", "Ga", "As", "Ge", "Ge", "Ge", "Ge", "Ge", "Ge", "Ge", "Sn", "Ge", "Ge", "Ge", "Ge", "Ge", "Sn", "Ge", "Sn", "Ge", "Ge", "Ge", "Ge", "Ge", "Ge", "Ge", "Ge", "Ge", "Ge", "Ge", "Ge", "Ge", "Ge", "Sn", "Ge", "Ge", "Ge", "Ge", "Ge", "Ge", "Ge", "Ge", "Sn", "Ge", "Ge", "Ge", "Ge", "Ge", "Sn", "Ge", "Sn", "Ge", "Ge", "Ge", "Ge", "Ge", "Ge", "Ge", "Ge", "Ge", "Ge", "Ge", "Ge", "Ge", "Ge", "Sn", "Ge"], "positions_A": [[0.007, -0.023, 1.004], [8.005, 1.318, 3.061], [2.009, 2.713, 3.097], [2.027, 4.093, 1.083], [0.003, -0.098, 5.056], [0.001, 1.32, 7.053], [1.999, 2.734, 7.049], [1.998, 4.164, 5.063], [7.996, 5.463, 1.136], [0.008, 6.962, 3.074], [2.005, 8.381, 3.028], [2.018, 9.85, 1.047], [7.989, 5.568, 5.079], [0.003, 6.969, 7.079], [2.0, 8.383, 7.051], [1.994, 9.78, 5.042], [4.0, 11.3, 1.028], [3.986, 1.312, 3.091], [5.987, 2.695, 3.048], [5.969, 4.117, 1.046], [3.999, 11.185, 5.073], [3.997, 1.321, 7.062], [5.994, 2.736, 7.036], [5.996, 4.148, 5.029], [3.993, 5.56, 1.001], [3.992, 6.956, 3.026], [5.99, 8.361, 3.067], [5.988, 9.926, 1.192], [4.001, 5.566, 5.047], [3.995, 6.967, 7.058], [5.993, 8.383, 7.068], [6.001, 9.778, 5.063], [0.001, -0.087, 9.06], [7.989, 1.324, 11.068], [1.998, 2.734, 11.042], [2.0, 4.146, 9.046], [0.0, -0.089, 13.073], [0.005, 1.354, 15.072], [1.995, 2.794, 15.059], [1.998, 4.15, 13.028], [7.989, 5.556, 9.071], [-0.002, 6.975, 11.068], [1.999, 8.386, 11.041], [1.998, 9.799, 9.044], [7.987, 5.552, 13.06], [-0.003, 7.011, 15.034], [1.995, 8.436, 15.063], [1.994, 9.798, 13.033], [3.996, 11.21, 9.062], [3.996, 1.325, 11.063], [5.992, 2.736, 11.05], [5.992, 4.141, 9.045], [3.995, 11.207, 13.069], [3.986, 1.356, 15.062], [5.992, 2.769, 15.083], [5.991, 4.141, 13.05], [3.998, 5.56, 9.063], [3.996, 6.972, 11.07], [5.99, 8.387, 11.052], [5.993, 9.802, 9.061], [3.997, 5.556, 13.076], [3.995, 7.009, 15.067], [5.991, 8.44, 15.082], [5.995, 9.801, 13.043], [-0.015, 0.008, 17.144], [7.959, 1.527, 19.082], [2.002, 2.851, 18.957], [1.994, 4.297, 17.006], [7.932, 0.22, 21.157], [7.957, 1.504, 23.265], [1.992, 2.867, 23.332], [2.011, 4.238, 21.125], [7.969, 5.685, 17.101], [7.951, 7.166, 19.051], [1.995, 8.511, 19.04], [1.99, 9.904, 17.035], [7.916, 5.716, 21.01], [0.052, 7.05, 23.215], [2.088, 8.575, 23.34], [2.012, 9.983, 21.174], [4.003, -0.007, 17.117], [4.018, 1.518, 19.037], [5.976, 2.963, 19.102], [5.99, 4.263, 17.041], [4.046, 0.255, 21.124], [4.023, 1.511, 23.255], [5.992, 2.962, 23.26], [5.964, 4.305, 21.169], [4.01, 5.678, 17.144], [4.025, 7.162, 19.111], [5.985, 8.628, 19.086], [5.993, 9.9, 17.017], [4.05, 5.804, 21.166], [3.963, 7.08, 23.262], [5.925, 8.71, 23.216], [5.973, 10.112, 21.044], [-0.002, 0.112, 25.307], [7.977, 1.53, 27.313], [2.013, 2.856, 27.28], [2.012, 4.29, 25.333], [7.931, 0.218, 29.379], [7.947, 1.419, 31.519], [1.996, 2.771, 31.533], [2.008, 4.295, 29.413], [7.98, 5.647, 25.375], [7.958, 7.156, 27.296], [1.999, 8.512, 27.275], [2.015, 9.992, 25.321], [7.909, 5.767, 29.29], [0.045, 6.961, 31.565], [2.083, 8.492, 31.54], [2.011, 9.981, 29.42], [4.002, 0.13, 25.311], [4.006, 1.521, 27.307], [5.972, 2.937, 27.347], [5.976, 4.297, 25.32], [4.052, 0.241, 29.369], [4.039, 1.423, 31.523], [5.995, 2.89, 31.431], [5.969, 4.333, 29.394], [4.005, 5.72, 25.305], [4.024, 7.154, 27.314], [5.988, 8.617, 27.344], [5.984, 10.063, 25.394], [4.061, 5.842, 29.395], [3.973, 7.008, 31.544], [5.934, 8.644, 31.465], [5.978, 10.099, 29.317]]}, "run_times": ["r²SCAN+rVV10 relaxation of a strained layer in VASP, 2 runs (32 atoms): 501 to 2,469 s each on 16 vCPUs (AMD EPYC).", "r²SCAN and HSE06 levels of a strained layer in VASP, 2 runs (32 atoms): 720 to 4,764 s each on 16 vCPUs (AMD EPYC).", "r²SCAN levels of a strained layer, without and with spin–orbit coupling, in VASP, 2 runs (32 atoms): 390 to 1,335 s each on 16 vCPUs (AMD EPYC).", "r²SCAN relaxation of the superlattice in VASP (128 atoms): 1,352 s on 60 vCPUs (Intel Xeon)."]}